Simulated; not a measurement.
{"material": "amorphous Cu₇₁W₁₅B₁₄", "family": "amorphous metals", "design": {"base": "Cu", "second": "B", "second_percent": 14, "third": "W", "third_percent": 15, "fourth": null, "fourth_percent": 0}, "nominal_atomic_percent": {"B": 14.0, "Cu": 71.0, "W": 15.0}, "method": "One cell of this glass, which learned potentials quenched from the melt and DFT then relaxed. One cell's values scatter about the glass's. So fast a quench leaves more disorder than a real glass has, and the composition may really crystallise or unmix. VASP then calculated the cells in r²SCAN at one k-point, without spin. A cell counts as relaxed if no force is over 0.15 eV/Å. For the moduli, our DFT code relaxed the atoms of this cell further, to a tolerance of 0.01 eV/Å, in r²SCAN at one k-point, at VASP's volume and with spin treated as in VASP. No atom moved by more than 0.04 Å. Our DFT code then relaxed the atoms again under each of six strains, at ±1%. A cell gives no moduli if an atom then moves by over 0.15 Å. One k-point is coarse for a metal, so a finer mesh could move the moduli either way. The moduli are Voigt's averages, an upper bound. Neighbours are counted within the mean of their solid-angle shells (but within 0.4 Å of the sum of their covalent radii for a pair of B or P with B, Si, P or Ge), and their means are over the atoms. The mean bond length averages each kind of bond's median. The formation energy is from the elements' crystals and molecules, whose runs had their own cutoff and k-meshes, with no correction.", "check_against_measurements": {"summary": "Against measurements on amorphous metals, this method's mean error, and its root-mean-square error in a change, were: density 3% high and 9% (31 cases); Young's modulus 9% low and 17% (58 cases, and 2 with no value). Over amorphous materials of all sorts, they were 1% high and 2% for 50 bond lengths, and 1% high and 13% for 53 coordination numbers. No formation energy or thermal conductivity was compared. Magnetisations were compared almost only for alloys rich in Fe, Co and Ni. The spins start parallel, so a dilute alloy can keep a moment here and really be no ferromagnet, as Co₄₅Y₅₅ did, with 0.12 T. Moduli for which DFT relaxed the atoms under strain, as here, weren't compared with measurements. In those that were, a learned potential proposed how the atoms shift, which relaxes them less fully, and so gives stiffer values. So this record's method is probably further below measured moduli, on average, than that comparison shows.", "properties": {"density": {"bar": "missed, with an error in a change of 9%, against a bar of 5.5% and 80% for predicting no change", "least_change_taken_as_resolved": "10%"}, "Young's modulus": {"bar": "unchecked", "least_change_taken_as_resolved": "22%"}}}, "caution": "Some of these results are doubtful; see the notes after them.", "atoms_in_the_cell": {"B": 14, "Cu": 72, "W": 15}, "density_g_per_cm3": 10.524, "youngs_modulus_gpa": 97.947, "mean_coordination": 11.624, "mean_bond_length_angstrom": 2.514, "formation_energy_ev_per_atom": 0.204, "bulk_modulus_gpa": 171.633, "shear_modulus_gpa": 34.859, "failures": [], "structure_from_the_learned_potential": {"cubic_cell_side_angstrom": 10.589, "positions_angstrom": {"B": [[2.713, 9.506, 2.93], [7.189, 8.608, 9.255], [1.418, 8.782, 3.82], [9.056, 0.618, 10.071], [9.988, 1.221, 2.821], [1.509, 3.156, 5.44], [8.655, 4.003, 4.157], [9.136, 7.779, 1.228], [3.506, 6.572, 6.123], [8.365, 8.308, 2.783], [3.697, 2.971, 2.902], [5.311, 2.348, 6.368], [0.694, 2.568, 8.919], [1.847, 0.283, 0.18]], "Cu": [[10.411, 7.791, 2.99], [10.256, 6.083, 0.771], [1.796, 9.451, 7.036], [2.631, 4.618, 6.375], [8.599, 7.494, 4.83], [7.284, 5.598, 7.41], [9.732, 6.217, 6.707], [4.015, 5.795, 8.044], [2.193, 7.542, 2.275], [10.207, 10.529, 6.49], [9.644, 1.995, 7.909], [7.657, 2.156, 9.394], [1.676, 6.821, 7.116], [4.997, 3.324, 1.267], [2.046, 4.54, 8.718], [0.565, 8.388, 0.525], [5.989, 0.682, 5.244], [9.062, 10.049, 1.653], [5.866, 7.032, 8.923], [8.039, 1.412, 3.69], [2.72, 4.549, 3.995], [2.06, 8.14, 9.215], [5.117, 4.355, 3.561], [6.512, 7.385, 3.524], [2.181, 3.798, 1.355], [7.168, 3.583, 2.688], [6.924, 9.865, 3.22], [7.874, 9.672, 5.691], [4.156, 7.181, 0.095], [6.702, 3.021, 4.987], [5.113, 9.236, 9.776], [4.564, 8.305, 2.404], [7.083, 10.532, 10.204], [0.923, 10.342, 2.294], [6.742, 3.251, 7.498], [8.965, 4.325, 8.59], [3.931, 4.685, 10.215], [4.273, 10.439, 3.775], [5.051, 4.518, 6.07], [9.137, 9.041, 10.001], [1.977, 6.118, 0.146], [5.537, 8.902, 5.114], [5.606, 1.722, 2.997], [3.938, 0.0, 6.395], [8.675, 3.937, 6.202], [5.178, 1.635, 10.153], [1.723, 6.644, 4.64], [5.629, 6.899, 6.324], [4.33, 6.546, 4.23], [7.884, 1.63, 1.229], [5.391, 10.452, 1.356], [4.158, 3.009, 7.986], [0.175, 6.169, 8.959], [3.119, 8.55, 5.098], [8.359, 10.34, 8.125], [6.082, 9.286, 7.474], [0.222, 4.047, 10.301], [3.011, 9.25, 0.687], [7.154, 5.427, 4.857], [3.641, 5.638, 1.995], [6.174, 4.538, 9.419], [0.956, 5.466, 2.602], [9.673, 10.037, 4.058], [7.945, 1.397, 6.377], [0.03, 4.75, 4.727], [10.349, 8.357, 7.965], [5.822, 0.998, 7.907], [8.03, 7.876, 7.421], [1.715, 0.112, 4.807], [0.347, 3.979, 7.112], [0.214, 8.328, 5.493], [3.9, 8.242, 7.558]], "W": [[3.225, 0.106, 8.91], [9.815, 3.46, 2.353], [1.414, 2.397, 3.34], [1.771, 1.641, 7.12], [10.148, 2.093, 5.06], [0.054, 1.632, 0.585], [2.579, 2.29, 9.957], [3.6, 2.254, 5.041], [0.54, 0.09, 9.045], [3.161, 1.15, 1.753], [8.424, 5.937, 2.532], [6.147, 5.762, 1.284], [6.955, 8.185, 0.956], [8.205, 6.563, 9.952], [8.147, 4.172, 0.436]]}}, "structure_relaxed_by_dft": {"cubic_cell_side_angstrom": 10.57, "positions_angstrom": {"B": [[2.527, 9.619, 3.041], [7.338, 8.512, 9.174], [1.143, 8.997, 3.9], [8.966, 0.786, 9.773], [9.913, 1.314, 2.68], [1.527, 2.541, 5.282], [8.461, 3.989, 4.089], [9.036, 7.75, 1.304], [3.447, 6.61, 6.24], [8.079, 8.119, 2.776], [3.913, 2.985, 2.878], [5.224, 2.123, 6.358], [0.699, 2.768, 8.914], [1.796, 0.4, 0.263]], "Cu": [[10.214, 7.719, 3.158], [10.231, 6.006, 1.044], [1.805, 9.462, 7.065], [2.639, 4.566, 6.229], [8.385, 7.379, 4.817], [7.475, 5.373, 7.783], [9.92, 6.18, 6.869], [4.076, 5.682, 7.969], [2.053, 7.562, 2.627], [10.318, 0.145, 6.486], [9.603, 2.04, 8.005], [7.505, 2.164, 9.268], [1.728, 6.849, 7.269], [4.998, 3.324, 1.177], [1.961, 4.538, 8.557], [0.467, 8.273, 0.62], [6.063, 0.541, 5.259], [8.916, 9.931, 1.927], [5.966, 6.867, 8.981], [7.943, 1.114, 3.573], [2.971, 4.603, 3.891], [2.107, 8.251, 9.28], [5.341, 4.617, 3.404], [6.207, 7.115, 3.337], [2.672, 4.046, 1.465], [7.102, 3.43, 2.47], [6.651, 9.658, 3.152], [8.021, 9.608, 5.541], [4.226, 7.394, 0.052], [6.703, 2.895, 4.844], [5.194, 9.209, 9.436], [4.377, 8.449, 2.554], [7.038, 10.491, 10.024], [0.838, 10.439, 2.145], [6.671, 3.164, 7.302], [9.644, 4.421, 8.614], [3.838, 4.885, 10.171], [4.194, 10.425, 3.926], [5.015, 4.413, 5.924], [9.139, 9.265, 10.167], [2.054, 6.319, 0.45], [5.452, 8.697, 5.083], [5.604, 1.548, 2.875], [3.974, 0.033, 6.475], [8.673, 3.905, 6.265], [5.183, 1.607, 10.163], [1.571, 6.481, 4.858], [5.756, 6.744, 6.454], [4.192, 6.588, 4.425], [7.814, 1.547, 1.092], [5.25, 10.276, 1.149], [4.134, 3.008, 7.942], [0.419, 6.36, 9.274], [2.913, 8.554, 5.083], [8.461, 10.196, 8.015], [6.232, 9.238, 7.28], [0.615, 4.129, 0.029], [2.799, 9.221, 0.829], [7.153, 5.352, 5.011], [3.893, 6.057, 2.033], [5.904, 4.09, 9.36], [1.028, 5.297, 2.748], [9.955, 10.216, 4.125], [8.051, 1.351, 6.292], [9.983, 5.294, 4.597], [10.332, 8.372, 8.121], [5.799, 0.913, 7.931], [8.075, 7.724, 7.33], [1.751, 0.329, 4.813], [0.447, 3.771, 6.701], [0.026, 8.324, 5.604], [3.951, 8.214, 7.519]], "W": [[3.243, 0.156, 9.062], [9.657, 3.531, 2.269], [1.422, 2.583, 3.076], [1.958, 1.658, 7.338], [9.96, 2.271, 4.751], [10.445, 1.676, 0.472], [2.551, 2.378, 10.039], [3.662, 2.271, 4.9], [0.591, 0.117, 9.038], [3.175, 1.106, 1.865], [8.221, 5.855, 2.53], [6.189, 5.642, 0.906], [6.867, 8.135, 0.818], [8.475, 6.66, 9.93], [8.178, 4.165, 0.119]]}}, "notes_on_the_results": {"known_limit": "A later test found that the cells of amorphous Cu₇₁W₁₅B₁₄ have partly unmixed. On average, Cu is 86% of the atoms in a cell's richer half and 56% in the other, where a random mix would give about 78% and 64%. The means over the cells may therefore depend on their size, and needn't be a uniform film's."}, "run_times": ["tight r²SCAN relaxation in our DFT code, 6 runs (99 to 101 atoms): 22 to 60 s each on 16 vCPUs (AMD EPYC, Intel Xeon).", "r²SCAN relaxations in our DFT code at a strain of each sign, 19 runs (99 to 101 atoms): 45 to 242 s each on 16 vCPUs (AMD EPYC, Intel Xeon)."]}